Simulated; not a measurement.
{"material": "C2/m Ta₂Te₃(20-1) on P6₃/mmc Cr₂AlC(10-10)", "family": "joints between two conductors", "design": {"substrate": "Cr2AlC", "film": "Ta2Te3", "fit": 1}, "method": "One abrupt interface between two stoichiometric slabs in vacuum, at 0 K, with the film strained to the substrate. Indices are on the axes of each space group's standard setting. Each crystal was relaxed beforehand in r²SCAN+rVV10 in VASP. The learned potential PET-MAD ranked its faces and endings, and with D3 chose the arrangement, and but for magnetic metals and some other magnets set the film's thinning and inner displacements and each slab's far face, which DFT holds as they are. r²SCAN+rVV10 in our DFT code (PAW, 480 eV, dipole correction) relaxed up to 6 Å on each side of the interface, and the same atoms of each slab alone, for up to three pairs of endings. The values are those of the pair with the highest work of separation less the cost of its two cuts, which is the potential's less what the bare slabs gain in DFT.", "check_against_measurements": {"summary": "The works were compared with published values for 30 pairs. The 6 pairs of solid elements, whose values rest on estimated surface energies, were 0.27 J/m² off (root mean square), but the 24 of a metal on a carbide, nitride or boride, mostly measured as liquid drops and then raised by 28% (the median by which the solid metals' calculated surface energies exceed their liquids' measured surface tensions), were 1.3 J/m² too high on average, and their differences hardly beat predicting none (1.15 against 1.26 J/m²). The work functions of 41 faces, nearly all of elements, were 0.31 eV off, and 0.11 eV too low on average. Works between other compounds, and the distance, are unchecked. About a fifth of the library was added after this comparison: most of its magnets, ordered alloys and semimetals, every crystal of over 24 atoms, and those with Pr, Nd or a noble gas.", "properties": {"work of separation": {"bar": "missed, with an error in a change of 1.18 J/m², against a bar of 0.45 and 1.44 for predicting no change", "least_change_taken_as_resolved": "1.45 J/m²"}, "contact potential": {"bar": "missed, with an error in a change of 0.41 eV, against a bar of 0.30 and 0.82 for predicting no change", "least_change_taken_as_resolved": "0.45 eV"}}}, "warnings": ["Cr₂AlC is taken to have no magnetic order, and so has no spin here, whether or not r²SCAN would give it a moment.", "Nothing tests how far the two crystals would react in time, or whether this interface could be grown. Other faces, endings or oxygen contents can give very different values."], "substrate": {"formula": "Cr2AlC", "space_group": "P6_3/mmc", "lattice_lengths_A": [2.824, 2.824, 12.603], "face": "(10-10)", "cells_in_the_ending": 1, "outer_planes_before_relaxing": "Al, Cr₂ at 0.8 Å, C₂ at 1.6 Å, Cr₂Al at 2.4 Å", "on_the_relaxed_bare_face": "each element's outermost atom lies at a depth of 0.0 Å for Al, 1.0 Å for Cr and 1.4 Å for C", "bare_work_function_eV": 4.44}, "film": {"formula": "Ta2Te3", "space_group": "C2/m", "lattice_lengths_A": [14.65, 3.519, 12.299], "face": "(20-1)", "cells_in_the_ending": 1, "outer_planes_before_relaxing": "Te, Te₂ at 0.8 Å, Ta at 1.9 Å, Ta at 2.3 Å", "on_the_relaxed_bare_face": "each element's outermost atom lies at a depth of 0.0 Å for Te and 2.0 Å for Ta", "note": "The lattice lengths are the unstrained crystal's, and the bare levels the strained film's.", "bare_work_function_eV": 4.76}, "fit": "4 cells of Ta₂Te₃(20-1) on 4 of Cr₂AlC(10-10), with [1-32] along [1-210], in 142.4 Å² and 240 atoms; the film is strained by +2.2% and −3.7% in the plane and +0.7% along its normal", "values": {"work_of_separation_J_per_m2": 0.52, "shortest_distance_across_A": 2.6, "contact_potential_eV": 0.32}, "standard_errors": {}, "definitions": {"work_of_separation_J_per_m2": "The energy to part the interface into two relaxed slabs, with the film still strained.", "shortest_distance_across_A": "The shortest distance between an atom of the substrate and one of the film.", "contact_potential_eV": "The film's work function less the substrate's, on the bare faces that join."}, "search": ["the learned potential PET-MAD, with D3's dispersion, relaxed 32 placings, and has a work of separation of 0.65 J/m² for this one", "Cr₂AlC ends, before relaxing and in one cell of its face, in Al, Cr₂ at 0.8 Å, C₂ at 1.6 Å, Cr₂Al at 2.4 Å", "Ta₂Te₃ ends, before relaxing and in one cell of its face, in Te, Te₂ at 0.8 Å, Ta at 1.9 Å, Ta at 2.3 Å"], "other_endings": [], "bonding": "shortest distance across 2.60 Å (Te–Cr, the film's atom first); contacts within 1.17 times their covalent radii and 0.7 Å of both atoms' shortest: Te–Cr 4.9 per nm² at 2.60–3.23 Å, Te–Al 3.5 per nm² at 2.65–2.85 Å", "structure": {"cell_A": [[-11.297, 0.0, 0.0], [-5.648, -12.603, 0.0], [0.0, 0.0, 40.32]], "symbols": "Al Cr Cr C C Cr Cr Al Cr Cr Al C C Cr Cr Al Cr Cr Al C C Cr Cr Al Cr Cr Al C C Cr Cr Al Cr Cr Al C C Cr Cr Al Al Cr Cr C C Cr Cr Al Cr Cr Al C C Cr Cr Al Cr Cr Al C C Cr Cr Al Cr Cr Al C C Cr Cr Al Cr Cr Al C C Cr Cr Al Al Cr Cr C C Cr Cr Al Cr Cr Al C C Cr Cr Al Cr Cr Al C C Cr Cr Al Cr Cr Al C C Cr Cr Al Cr Cr Al C C Cr Cr Al Al Cr Cr C C Cr Cr Al Cr Cr Al C C Cr Cr Al Cr Cr Al C C Cr Cr Al Cr Cr Al C C Cr Cr Al Cr Cr Al C C Cr Cr Al Te Te Te Ta Ta Ta Ta Te Te Te Te Te Te Ta Ta Ta Ta Te Te Te Te Te Te Ta Ta Ta Ta Te Te Te Te Te Te Ta Ta Ta Ta Te Te Te Te Te Te Ta Ta Ta Ta Te Te Te Te Te Te Ta Ta Ta Ta Te Te Te Te Te Te Ta Ta Ta Ta Te Te Te Te Te Te Ta Ta Ta Ta Te Te Te", "substrate_atoms": 160, "positions_from_the_learned_potential_A": [[-2.82, -3.15, 6.99], [-12.71, -5.19, 7.88], [-1.41, -1.12, 7.88], [-14.12, -12.52, 8.33], [-14.12, -6.39, 8.33], [-12.71, -7.32, 9.28], [-12.71, -11.58, 9.28], [-12.71, -3.15, 9.35], [-2.82, -5.26, 10.07], [-2.82, -1.04, 10.07], [-14.12, -9.45, 9.94], [-12.71, -12.57, 10.88], [-12.71, -6.34, 10.88], [-11.3, -7.4, 11.7], [-11.3, -11.51, 11.71], [-11.3, -3.15, 11.72], [-12.71, -5.24, 12.5], [-1.41, -1.06, 12.5], [-12.71, -9.45, 12.48], [-8.47, 0.0, 13.3], [-14.12, -6.3, 13.3], [-12.71, -7.37, 14.12], [-12.71, -11.54, 14.11], [-1.42, -3.15, 14.15], [-2.83, -5.21, 14.91], [-2.82, -1.09, 14.91], [-14.13, -9.46, 14.85], [-7.06, -0.03, 15.73], [-12.71, -6.26, 15.73], [-11.3, -7.35, 16.53], [-11.31, -11.55, 16.54], [-11.3, -3.15, 16.66], [-12.73, -5.25, 17.32], [-1.42, -1.02, 17.32], [-12.74, -9.46, 17.15], [-8.49, -0.12, 18.28], [-2.81, -6.22, 18.29], [-12.67, -7.39, 18.75], [-12.78, -11.52, 18.81], [-14.12, -9.44, 19.43], [-11.3, -3.15, 6.99], [-9.88, -5.19, 7.88], [-9.88, -1.12, 7.88], [-11.3, -12.52, 8.33], [-11.3, -6.39, 8.33], [-9.88, -7.32, 9.28], [-9.88, -11.58, 9.28], [-9.88, -3.15, 9.35], [-11.3, -5.26, 10.07], [-11.29, -1.04, 10.07], [-11.3, -9.45, 9.94], [-9.88, -12.57, 10.88], [-9.88, -6.34, 10.88], [-8.47, -7.4, 11.7], [-8.47, -11.51, 11.71], [-8.47, -3.15, 11.72], [-9.88, -5.24, 12.5], [-9.88, -1.06, 12.5], [-9.88, -9.45, 12.48], [-5.65, 0.0, 13.3], [-11.3, -6.3, 13.3], [-9.88, -7.37, 14.12], [-9.89, -11.53, 14.11], [-9.88, -3.15, 14.15], [-11.29, -5.21, 14.9], [-11.3, -1.09, 14.9], [-11.3, -9.46, 14.84], [-4.24, -0.02, 15.73], [-9.88, -6.27, 15.73], [-8.46, -7.34, 16.57], [-8.46, -11.54, 16.51], [-8.45, -3.16, 16.68], [-9.86, -5.26, 17.31], [-9.89, -1.05, 17.32], [-9.88, -9.45, 17.13], [-5.66, -0.06, 18.29], [-11.3, -6.18, 18.19], [-9.93, -7.42, 18.69], [-9.88, -11.46, 18.69], [-11.35, -9.54, 19.33], [-8.47, -3.15, 6.99], [-7.06, -5.19, 7.88], [-7.06, -1.12, 7.88], [-8.47, -12.52, 8.33], [-8.47, -6.39, 8.33], [-7.06, -7.32, 9.28], [-7.06, -11.58, 9.28], [-7.06, -3.15, 9.35], [-8.47, -5.26, 10.07], [-8.47, -1.04, 10.07], [-8.47, -9.45, 9.94], [-7.06, -12.57, 10.88], [-7.06, -6.34, 10.88], [-5.65, -7.4, 11.7], [-5.65, -11.51, 11.71], [-5.65, -3.15, 11.72], [-7.06, -5.24, 12.5], [-7.06, -1.06, 12.5], [-7.06, -9.45, 12.48], [-2.82, 0.0, 13.3], [-8.47, -6.3, 13.3], [-7.05, -7.36, 14.13], [-7.06, -11.53, 14.11], [-7.06, -3.15, 14.15], [-8.46, -5.21, 14.92], [-8.47, -1.09, 14.91], [-8.46, -9.45, 14.85], [-1.41, -0.03, 15.72], [-7.05, -6.27, 15.76], [-5.64, -7.33, 16.59], [-5.63, -11.57, 16.56], [-5.65, -3.16, 16.7], [-7.06, -5.31, 17.38], [-7.05, -1.01, 17.34], [-7.03, -9.45, 17.2], [-2.8, -0.02, 18.22], [-8.48, -6.23, 18.31], [-7.07, -7.41, 18.88], [-7.0, -11.5, 18.8], [-8.46, -9.41, 19.38], [-5.65, -3.15, 6.99], [-4.23, -5.19, 7.88], [-4.24, -1.12, 7.88], [-5.65, -12.52, 8.33], [-5.65, -6.39, 8.33], [-4.23, -7.32, 9.28], [-15.53, -11.58, 9.28], [-4.24, -3.15, 9.35], [-5.65, -5.26, 10.07], [-5.64, -1.04, 10.07], [-5.65, -9.45, 9.94], [-15.53, -12.57, 10.88], [-4.24, -6.34, 10.88], [-14.12, -7.4, 11.7], [-14.12, -11.51, 11.71], [-2.82, -3.15, 11.72], [-4.23, -5.24, 12.5], [-4.23, -1.06, 12.5], [-15.53, -9.45, 12.48], [-11.3, 0.0, 13.3], [-5.65, -6.3, 13.3], [-4.24, -7.36, 14.13], [-15.53, -11.54, 14.12], [-4.24, -3.15, 14.15], [-5.65, -5.21, 14.92], [-5.65, -1.09, 14.91], [-5.65, -9.45, 14.86], [-9.88, -0.04, 15.72], [-4.24, -6.27, 15.75], [-14.12, -7.33, 16.56], [-14.13, -11.58, 16.56], [-2.84, -3.14, 16.68], [-4.24, -5.29, 17.37], [-4.24, -0.99, 17.33], [-4.24, -9.42, 17.18], [-11.3, -0.11, 18.27], [-5.64, -6.24, 18.35], [-4.19, -7.4, 18.88], [-15.54, -11.5, 18.7], [-5.61, -9.41, 19.47], [-5.9, -3.12, 33.33], [-8.13, -6.2, 32.55], [-1.98, -3.05, 32.44], [-4.32, -4.29, 31.37], [-7.29, -3.9, 31.0], [-11.36, -2.03, 30.62], [-3.05, -1.66, 30.28], [-5.37, -2.88, 29.21], [-7.71, -6.03, 29.08], [-1.48, -2.82, 28.34], [-5.54, -4.81, 25.92], [-10.53, -1.58, 25.23], [-3.0, -1.67, 25.24], [-5.38, -2.84, 24.0], [-6.98, -5.52, 23.64], [-1.13, -0.71, 23.35], [-2.72, -3.4, 23.05], [-5.07, -4.53, 21.81], [-8.85, -4.57, 21.74], [-2.58, -1.45, 21.11], [-4.49, -6.27, 33.33], [-6.71, -9.36, 32.55], [-11.86, -6.2, 32.44], [-14.2, -7.44, 31.37], [-5.88, -7.05, 31.0], [-9.95, -5.18, 30.62], [-12.93, -4.81, 30.28], [-3.96, -6.03, 29.21], [-6.29, -9.18, 29.08], [-11.36, -5.97, 28.34], [-4.13, -7.96, 25.92], [-9.22, -4.76, 25.24], [-12.95, -4.8, 25.17], [-4.0, -6.0, 23.95], [-5.52, -8.74, 23.58], [-11.05, -3.72, 23.33], [-12.68, -6.49, 23.0], [-3.71, -7.61, 21.67], [-7.37, -7.66, 21.7], [-12.49, -4.49, 21.04], [-14.37, -9.42, 33.33], [-16.6, -12.51, 32.55], [-10.45, -9.35, 32.44], [-12.79, -10.59, 31.37], [-15.76, -10.2, 31.0], [-8.54, -8.33, 30.62], [-11.52, -7.96, 30.28], [-13.85, -9.18, 29.21], [-16.18, -12.33, 29.08], [-9.95, -9.12, 28.34], [-14.01, -11.12, 25.92], [-7.74, -7.89, 25.19], [-11.57, -7.88, 25.14], [-13.9, -9.13, 23.84], [-15.41, -11.89, 23.6], [-9.61, -6.86, 23.34], [-11.26, -9.65, 23.05], [-13.43, -11.0, 21.71], [-6.11, -10.99, 21.75], [-11.02, -7.58, 21.08], [-12.96, -12.57, 33.33], [-9.54, -3.05, 32.55], [-9.04, -12.51, 32.44], [-5.73, -1.14, 31.37], [-8.7, -0.75, 31.0], [-7.13, -11.48, 30.62], [-10.11, -11.11, 30.28], [-12.44, -12.33, 29.21], [-9.12, -2.87, 29.08], [-8.54, -12.27, 28.34], [-6.95, -1.66, 25.92], [-6.36, -11.04, 25.17], [-10.11, -11.04, 25.16], [-12.44, -12.29, 23.98], [-8.35, -2.48, 23.65], [-8.23, -9.99, 23.31], [-4.13, -0.33, 23.14], [-6.42, -1.47, 21.82], [-10.17, -1.44, 21.73], [-9.73, -11.03, 21.23]], "relaxed_positions_A": [[-2.82, -3.15, 6.99], [-12.71, -5.19, 7.88], [-1.41, -1.12, 7.88], [-14.12, -12.52, 8.33], [-14.12, -6.39, 8.33], [-12.71, -7.32, 9.28], [-12.71, -11.58, 9.28], [-12.71, -3.15, 9.35], [-2.82, -5.26, 10.07], [-2.82, -1.04, 10.07], [-14.12, -9.45, 9.94], [-12.71, -12.57, 10.88], [-12.71, -6.34, 10.88], [-11.3, -7.4, 11.7], [-11.3, -11.51, 11.71], [-11.3, -3.15, 11.72], [-12.71, -5.24, 12.5], [-1.41, -1.06, 12.5], [-12.71, -9.45, 12.48], [-8.47, 0.0, 13.3], [-14.12, -6.3, 13.3], [-12.71, -7.36, 14.13], [-12.71, -11.55, 14.13], [-1.41, -3.15, 14.17], [-2.83, -5.21, 14.92], [-2.82, -1.09, 14.91], [-14.13, -9.45, 14.88], [-7.06, -0.05, 15.75], [-12.71, -6.26, 15.75], [-11.3, -7.35, 16.52], [-11.31, -11.56, 16.54], [-11.3, -3.16, 16.73], [-12.72, -5.28, 17.37], [-1.41, -1.0, 17.37], [-12.72, -9.46, 17.2], [-8.48, -0.14, 18.3], [-2.82, -6.23, 18.32], [-12.7, -7.45, 18.76], [-12.76, -11.53, 18.78], [-14.13, -9.46, 19.54], [-11.3, -3.15, 6.99], [-9.88, -5.19, 7.88], [-9.88, -1.12, 7.88], [-11.3, -12.52, 8.33], [-11.3, -6.39, 8.33], [-9.88, -7.32, 9.28], [-9.88, -11.58, 9.28], [-9.88, -3.15, 9.35], [-11.3, -5.26, 10.07], [-11.29, -1.04, 10.07], [-11.3, -9.45, 9.94], [-9.88, -12.57, 10.88], [-9.88, -6.34, 10.88], [-8.47, -7.4, 11.7], [-8.47, -11.51, 11.71], [-8.47, -3.15, 11.72], [-9.88, -5.24, 12.5], [-9.88, -1.06, 12.5], [-9.88, -9.45, 12.48], [-5.65, 0.0, 13.3], [-11.3, -6.3, 13.3], [-9.88, -7.36, 14.13], [-9.88, -11.55, 14.13], [-9.88, -3.15, 14.17], [-11.3, -5.21, 14.91], [-11.3, -1.09, 14.91], [-11.3, -9.46, 14.87], [-4.23, -0.03, 15.75], [-9.88, -6.26, 15.75], [-8.47, -7.36, 16.56], [-8.46, -11.54, 16.53], [-8.46, -3.17, 16.74], [-9.87, -5.31, 17.38], [-9.89, -1.04, 17.36], [-9.9, -9.46, 17.22], [-5.65, -0.07, 18.32], [-11.3, -6.24, 18.23], [-9.94, -7.45, 18.77], [-9.88, -11.46, 18.78], [-11.39, -9.56, 19.54], [-8.47, -3.15, 6.99], [-7.06, -5.19, 7.88], [-7.06, -1.12, 7.88], [-8.47, -12.52, 8.33], [-8.47, -6.39, 8.33], [-7.06, -7.32, 9.28], [-7.06, -11.58, 9.28], [-7.06, -3.15, 9.35], [-8.47, -5.26, 10.07], [-8.47, -1.04, 10.07], [-8.47, -9.45, 9.94], [-7.06, -12.57, 10.88], [-7.06, -6.34, 10.88], [-5.65, -7.4, 11.7], [-5.65, -11.51, 11.71], [-5.65, -3.15, 11.72], [-7.06, -5.24, 12.5], [-7.06, -1.06, 12.5], [-7.06, -9.45, 12.48], [-2.82, 0.0, 13.3], [-8.47, -6.3, 13.3], [-7.06, -7.36, 14.14], [-7.06, -11.54, 14.13], [-7.06, -3.15, 14.17], [-8.46, -5.22, 14.92], [-8.47, -1.09, 14.91], [-8.46, -9.45, 14.89], [-1.41, -0.03, 15.75], [-7.06, -6.27, 15.77], [-5.64, -7.35, 16.58], [-5.63, -11.56, 16.56], [-5.64, -3.16, 16.76], [-7.06, -5.32, 17.42], [-7.05, -1.03, 17.37], [-7.04, -9.44, 17.26], [-2.81, -0.02, 18.27], [-8.48, -6.26, 18.36], [-7.06, -7.41, 18.93], [-7.01, -11.48, 18.81], [-8.44, -9.41, 19.53], [-5.65, -3.15, 6.99], [-4.23, -5.19, 7.88], [-4.24, -1.12, 7.88], [-5.65, -12.52, 8.33], [-5.65, -6.39, 8.33], [-4.23, -7.32, 9.28], [-15.53, -11.58, 9.28], [-4.24, -3.15, 9.35], [-5.65, -5.26, 10.07], [-5.64, -1.04, 10.07], [-5.65, -9.45, 9.94], [-15.53, -12.57, 10.88], [-4.24, -6.34, 10.88], [-14.12, -7.4, 11.7], [-14.12, -11.51, 11.71], [-2.82, -3.15, 11.72], [-4.23, -5.24, 12.5], [-4.23, -1.06, 12.5], [-15.53, -9.45, 12.48], [-11.3, 0.0, 13.3], [-5.65, -6.3, 13.3], [-4.24, -7.35, 14.14], [-15.53, -11.55, 14.13], [-4.24, -3.15, 14.18], [-5.65, -5.22, 14.93], [-5.64, -1.09, 14.91], [-5.65, -9.45, 14.9], [-9.89, -0.05, 15.75], [-4.24, -6.26, 15.77], [-14.12, -7.34, 16.56], [-14.13, -11.57, 16.56], [-2.83, -3.14, 16.75], [-4.24, -5.3, 17.4], [-4.23, -0.99, 17.38], [-4.22, -9.42, 17.24], [-11.29, -0.1, 18.31], [-5.64, -6.24, 18.37], [-4.21, -7.39, 18.9], [-15.52, -11.49, 18.72], [-5.59, -9.44, 19.58], [-5.92, -3.12, 33.46], [-8.15, -6.2, 32.67], [-2.0, -3.05, 32.57], [-4.34, -4.28, 31.5], [-7.31, -3.89, 31.13], [-11.38, -2.03, 30.75], [-3.07, -1.66, 30.41], [-5.39, -2.87, 29.34], [-7.73, -6.02, 29.21], [-1.5, -2.82, 28.47], [-5.56, -4.81, 26.04], [-10.57, -1.57, 25.35], [-3.04, -1.64, 25.33], [-5.41, -2.84, 24.08], [-6.99, -5.49, 23.77], [-1.17, -0.76, 23.44], [-2.74, -3.39, 23.16], [-5.1, -4.56, 21.92], [-8.85, -4.55, 21.85], [-2.61, -1.47, 21.17], [-4.51, -6.27, 33.46], [-6.73, -9.35, 32.67], [-11.88, -6.2, 32.57], [-14.22, -7.43, 31.5], [-5.9, -7.05, 31.13], [-9.97, -5.18, 30.75], [-12.95, -4.81, 30.41], [-3.98, -6.02, 29.34], [-6.31, -9.17, 29.21], [-11.38, -5.97, 28.47], [-4.15, -7.96, 26.04], [-9.21, -4.72, 25.36], [-12.95, -4.79, 25.27], [-4.01, -5.97, 24.07], [-5.55, -8.73, 23.68], [-11.08, -3.75, 23.45], [-12.68, -6.48, 23.08], [-3.7, -7.63, 21.82], [-7.37, -7.63, 21.81], [-12.49, -4.47, 21.14], [-14.39, -9.42, 33.46], [-16.62, -12.5, 32.67], [-10.47, -9.35, 32.57], [-12.81, -10.59, 31.5], [-15.78, -10.2, 31.13], [-8.56, -8.33, 30.75], [-11.54, -7.96, 30.41], [-13.87, -9.18, 29.34], [-16.2, -12.32, 29.21], [-9.97, -9.12, 28.47], [-14.03, -11.11, 26.04], [-7.74, -7.86, 25.3], [-11.55, -7.87, 25.22], [-13.92, -9.1, 24.0], [-15.44, -11.91, 23.72], [-9.62, -6.83, 23.46], [-11.3, -9.6, 23.1], [-13.52, -10.97, 21.87], [-6.14, -10.99, 21.84], [-10.96, -7.52, 21.17], [-12.98, -12.57, 33.46], [-9.56, -3.05, 32.67], [-9.06, -12.5, 32.57], [-5.75, -1.13, 31.5], [-8.72, -0.74, 31.13], [-7.15, -11.48, 30.75], [-10.13, -11.11, 30.41], [-12.46, -12.33, 29.34], [-9.14, -2.87, 29.21], [-8.56, -12.27, 28.47], [-6.97, -1.66, 26.04], [-6.39, -11.05, 25.26], [-10.12, -11.03, 25.18], [-12.49, -12.31, 24.08], [-8.37, -2.42, 23.77], [-8.24, -9.93, 23.39], [-4.17, -0.37, 23.19], [-6.49, -1.47, 21.91], [-10.23, -1.45, 21.84], [-9.75, -11.03, 21.34]], "largest_force_eV_per_A": 0.024}, "run_times": ["structure search with the learned potential PET-MAD and D3 (240 atoms): 230 s on 16 vCPUs (Intel Xeon).", "r²SCAN+rVV10 relaxation of a slab in our DFT code, 3 runs (80 to 240 atoms): 172 to 1,373 s each on 16 vCPUs (Intel Xeon).", "r²SCAN+rVV10 single point of a slab in our DFT code (240 atoms): 609 s on 60 vCPUs (Intel Xeon).", "r²SCAN+rVV10 single point of a slab in our DFT code, 2 runs (80 to 160 atoms): 198 to 263 s each on 16 vCPUs (Intel Xeon)."]}